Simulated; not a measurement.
{"formula": "Na3AlS3", "space_group": "P2_1/c", "property": "spin–orbit splittings at the band edges", "method": {"name": "r²SCAN with spin–orbit coupling", "program": "dft", "known_error": "In our tests on 11 semiconductors with no atom heavier than tellurium, r²SCAN's split-off energies were typically 5% under the measured ones (in Carrier and Wei, arXiv:cond-mat/0403409), while its gaps are usually too narrow, and its spin splittings have had only one test against measurement (Sakano et al., arXiv:1205.3005)."}, "notes": ["The bands, and so the gap, were made self-consistent with spin–orbit coupling, with no atom moved.", "The crystal has an inversion, which with time reversal keeps every level twofold, so no band's spins are split.", "Coordinates of k are in the reciprocal axes of the conventional cell.", "The remaining notes are on the crystal's structure and ground state.", "The gap in r²SCAN is typically 20 to 30% too narrow, by our tests."], "values": {"r²SCAN_gap_without_the_coupling_eV": 3.83, "r²SCAN_gap_with_the_coupling_eV": 3.83, "valence_top_at": "near k = (0.38, 0, −0.29)", "conduction_bottom_at": "Γ", "valence_spin_splitting_meV": 0, "valence_spin_splitting_coefficient_α_eV_Å": 0, "conduction_spin_splitting_meV": 0, "conduction_spin_splitting_coefficient_α_eV_Å": 0}, "structure": {"cell": {"a": 7.156, "b": 6.866, "c": 14.49, "beta": 119.14}, "sites": [["Na", "4e", 0.0678, 0.0347, 0.2904], ["Na", "4e", 0.2689, 0.5091, 0.6136], ["Na", "4e", 0.3035, 0.0093, 0.6002], ["Al", "4e", 0.3366, 0.6384, 0.4192], ["S", "4e", 0.0542, 0.7476, 0.9263], ["S", "4e", 0.3438, 0.7362, 0.2752], ["S", "4e", 0.3528, 0.1963, 0.9307]], "relaxed_in": "r²SCAN", "starting_structure": "a calculated one from the Materials Cloud three-dimensional crystals database, as copied in the data set Massive Atomic Diversity"}, "ground_state": {"method": "r²SCAN", "program": "dft", "energy_above_hull_meV_per_atom": 0, "magnetic_order": "none"}, "notes_on_the_results": {"notes": ["Without the coupling, neither edge is a threefold level that lies clear of the other bands, so no split-off energy is given."]}, "run_times": {"this_property": ["r²SCAN+SOC single point with band energies (28 atoms, 18 k-points, with a search for the band edges over many further k-points): 25 s on 16 vCPUs (AMD EPYC)."]}}